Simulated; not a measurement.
{"series": "Kinks in the A step (close-packed, with a square microfacet) on Ir(111)", "what_changes": "the kinks' spacing", "about": "These values are gathered from the members' own records, and the series may have further members that aren't given here. A pair of members is compared in the methods that have both. The methods disagree on it if two put it in opposite orders, each by more than any stated margin, and it's otherwise too close to tell if one is within that margin. Signs are counted likewise. A percentage is null where the mean size is within the margin. Agreement between methods doesn't show that they're right.", "quantities": [{"quantity": "the kink's energy, in meV", "methods_and_checks": ["Single points in VASP on PBEsol's structures, each stretched to the method's own bulk lattice, at 0 K and with no reconstruction. The slabs are about 12.5 Å thick, with 0.3 eV of smearing. The method missed our check against ten measured kink energies: r²SCAN+rVV10 was within about 35% on Cu, Ag and Ni, up to 53% high on Pt, and far off on Pb. It was far off on TiN too, in a comparison that isn't like for like."], "members": [{"member": "6.8 Å", "r²SCAN+rVV10": 259.0, "PBEsol": 283.0, "RPBE": 220.0, "LDA": 294.0}, {"member": "9.5 Å", "note": "A numerical check moves PBEsol's 291 meV by 32 meV, so the values may be off by about as much.", "r²SCAN+rVV10": 270.0, "PBEsol": 291.0, "RPBE": 229.0, "LDA": 303.0}, {"member": "12.2 Å", "note": "A numerical check moves PBEsol's 288 meV by 49 meV, so the values may be off by about as much.", "r²SCAN+rVV10": 267.0, "PBEsol": 288.0, "RPBE": 228.0, "LDA": 299.0}], "agreement": {"margin": 15.0, "all methods": {"on_each_member's_sign": {"agree": 3, "disagree": 0}, "on_each_pair's_order": {"agree": 0, "disagree": 0, "too_close_to_tell": 3}}, "PBEsol against r²SCAN+rVV10": {"on_each_member's_sign": {"agree": 3, "disagree": 0}, "on_each_pair's_order": {"agree": 0, "disagree": 0, "too_close_to_tell": 3}, "mean_difference": 22.0, "mean_absolute_difference_as_percent_of_the_mean_size": 8.3, "mean_absolute_difference_in_changes_between_members_as_percent_of_their_mean_size": null}, "RPBE against r²SCAN+rVV10": {"on_each_member's_sign": {"agree": 3, "disagree": 0}, "on_each_pair's_order": {"agree": 0, "disagree": 0, "too_close_to_tell": 3}, "mean_difference": -39.7, "mean_absolute_difference_as_percent_of_the_mean_size": 14.9, "mean_absolute_difference_in_changes_between_members_as_percent_of_their_mean_size": null}, "LDA against r²SCAN+rVV10": {"on_each_member's_sign": {"agree": 3, "disagree": 0}, "on_each_pair's_order": {"agree": 0, "disagree": 0, "too_close_to_tell": 3}, "mean_difference": 33.3, "mean_absolute_difference_as_percent_of_the_mean_size": 12.6, "mean_absolute_difference_in_changes_between_members_as_percent_of_their_mean_size": null}}}]}